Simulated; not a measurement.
{"formula": "Tl3NpCl6", "space_group": "P2_1/c", "property": "relaxed structure and formation energy", "method": {"name": "r²SCAN+U (U = 1 eV on Np)", "program": "dft", "known_error": "On 18 oxides and halides of Np and Pu in our tests, each left out of the fit of its elements' energies, it missed measured formation enthalpies by 0.04 eV per atom on average, but, partly against estimated enthalpies, it put some halides 0.05 to 0.27 too low."}, "notes": ["A learned potential took the relaxation's first steps, and DFT finished it. No distortion of lower symmetry was looked for, except any that an order of spins or orbitals brings, so the crystal may be unstable against one.", "The values with spin–orbit coupling rest on a further run, with no atom moved and the spins started along c. All the others leave it out.", "The hull is built from a list of measured and predicted phases of these elements, in the same method. Most of those were relaxed by a learned potential and then loosely by DFT, which in a few left the potential's cell as it was.", "The energies of the metals with a U, and of O₂, F₂ and Cl₂, each have a shift that is fitted to measured formation enthalpies.", "In our tests on halides, partly against estimated enthalpies, the method favoured trivalent Np too much, by up to 0.25 eV per atom, which bears on the energy above the hull.", "A label such as Tl1 counts that element's sites, in the structure's order.", "The formation energy is relative to hcp Tl, Np's fitted energy and Cl₂'s fitted energy.", "Our list of phases has no other structure of this formula, so none was compared.", "The moments on neptunium are the spins alone, without the orbital moment, which opposes the spin and is usually as large or larger. The real moments on neptunium, and their order, may be quite different, or they may vanish.", "Neptunium has no stable isotope, so this crystal is radioactive.", "The formation energy isn't corrected for spin–orbit coupling.", "In our tests on NpO₂ and PuO₂, the gap in r²SCAN+U was 0.9 to 1.4 eV too narrow (against the measured gaps in McCleskey et al., J. Appl. Phys. 113, 013515, 2013).", "With spin–orbit coupling a gap in r²SCAN+U is usually too narrow, so it needn't be nearer the real one than the gap without.", "r²SCAN+U can choose the wrong magnetic order, or give one to a crystal that really has none."], "caution": "Some of these results are doubtful; see the notes after them.", "values": {"formation_energy_eV_per_atom": -1.678, "energy_above_hull_meV_per_atom": 33, "band_gap_eV": 2.66, "gap_is_direct": true, "least_direct_gap_eV": 2.66, "density_g_per_cm3": 5.3, "volume_Å3_per_atom": 33.28, "magnetic_order": "ferromagnetic", "kind_of_order_is_decided_in_this_method": false, "net_moment_μB_per_formula_unit": 4.0, "band_gap_with_spin_orbit_eV": 2.09, "dimensions_of_bonding": 3, "is_polar": false, "nearest_neighbours_Å": {"Np–Cl": 2.75, "Tl–Cl": 3.15}, "neighbours": {"Tl1": "6 Cl (2 at 3.16, 2 at 3.18 and 2 at 3.22 Å) [TlCl₆ octahedron, angles 79 to 101°]", "Tl2": "7 Cl at 3.15 to 3.66 Å [1 more Cl at 4.35 Å]", "Np": "6 Cl (2 at 2.75 and 4 at 2.76 Å) [NpCl₆ octahedron]", "Cl1": "1 Np at 2.76 Å and 4 Tl at 3.16 to 3.66 Å", "Cl2": "1 Np at 2.76 Å and 3 Tl (1 at 3.22, 1 at 3.28 and 1 at 3.33 Å)", "Cl3": "1 Np at 2.75 Å and 3 Tl (1 at 3.15, 1 at 3.18 and 1 at 3.25 Å)"}, "lowest_mixture_of_other_formulas": [{"formula": "Tl2NpCl5", "space_group": "Pnma", "share_of_atoms": 0.8, "formation_energy_eV_per_atom": -1.848, "structure_is_from": "Alexandria"}, {"formula": "TlCl", "space_group": "Cmcm", "share_of_atoms": 0.2, "formation_energy_eV_per_atom": -1.166, "structure_is_from": "the Materials Project"}], "energy_above_that_mixture_meV_per_atom": 33}, "structure": {"cell": {"a": 7.413, "b": 8.326, "c": 12.537, "beta": 120.66}, "sites": [["Tl", "2a", 0, 0, 0], ["Tl", "4e", 0.1996, 0.0801, 0.7358], ["Np", "2d", 0.5, 0, 0.5], ["Cl", "4e", 0.1435, 0.1629, 0.4536], ["Cl", "4e", 0.2565, 0.7262, 0.4151], ["Cl", "4e", 0.4071, 0.0679, 0.2623]], "relaxed_in": "r²SCAN+U (U = 1 eV on Np)", "before_relaxation": {"source": "a calculated one from the Alexandria database", "space_group": "P2_1/c", "cell": {"a": 7.592, "b": 8.257, "c": 13.143, "beta": 123.18}, "sites": [["Tl", "2a", 0, 0, 0], ["Tl", "4e", 0.2138, 0.0721, 0.7409], ["Np", "2d", 0.5, 0, 0.5], ["Cl", "4e", 0.1502, 0.1715, 0.4449], ["Cl", "4e", 0.2642, 0.7216, 0.4239], ["Cl", "4e", 0.4068, 0.0635, 0.2706]]}}, "notes_on_the_results": {"notes": ["Through its 6 Cl, Tl1 shares faces with 2 Tl, edges with 2 Tl, and corners with 4 Tl (Tl–Cl–Tl 109 to 119°) and 6 Np. Through its 7 Cl, Tl2 shares a face with 1 Tl, edges with 4 Tl and 3 Np, and corners with 6 Tl and 1 Np. Through its 6 Cl, Np shares edges with 6 Tl, and corners with 8 Tl.", "Without a learned potential's first steps, DFT ends in a similar structure, which isn't clearly lower.", "The magnetic order is undecided, since the lowest states are too close to rank with confidence. The spins lie 7.4 Å or more apart and hardly couple, so they would be paramagnetic at all but the lowest temperatures.", "Occupations of the f shells' natural orbitals, out of 1 for each spin, with U = 1 eV on Np: Np, majority 1.00 × 3, 0.99, 0.04 × 2, 0.01 and minority 0.04 × 2, 0.03, 0.01 × 3, 0.00. These 5f orbitals are found without spin–orbit coupling, which would mix them, so the real states are combinations of them.", "The electrons with a U may settle in several states, and this is the lowest that a search found in this cell.", "The band gap is direct, at the zone-boundary point k = (0.5, 0, 0). Both edges of the gap belong to the majority spin. Here k is in the reciprocal axes of the conventional cell."]}, "run_times": {"relaxation_and_ground_state": ["The learned potential PET-OMat, first guess at the structure, which DFT may not use (20 atoms): 14 s on 4 vCPUs (Intel Xeon).", "r²SCAN+U single point, 14 runs (spin-polarised): from 17 s to 4.7 min (both of those: 20 atoms, 18 k-points) on 16 vCPUs, summing to 14 min.", "r²SCAN+U single point, 10 runs (20 atoms, spin-polarised, light settings): from 28 s (12 k-points) to 45 s (16 k-points) on 4 vCPUs (AMD EPYC), summing to 6.0 min.", "r²SCAN+U search for the lowest filling of the orbitals, 4 runs (20 atoms, 4 k-points, spin-polarised, light settings): 39 s to 4.2 min each on 4 vCPUs (AMD EPYC), summing to 6.6 min.", "r²SCAN+U relaxation, 7 runs (20 atoms, spin-polarised): from 1.7 min (12 k-points, 5 steps) to 7.6 min (60 k-points, 2 steps) on 16 vCPUs, summing to 35 min.", "r²SCAN+U single point with band energies, 3 runs (20 atoms, spin-polarised): from 51 s (12 k-points, bands at 16 k-points) to 2.6 min (60 k-points, bands at 71 k-points) on 16 vCPUs (Intel Xeon), summing to 5.4 min.", "r²SCAN+U+SOC single point with band energies, 2 runs (20 atoms, 12 k-points): 9.6 min (bands at 16 k-points) and 43 min (with a search for the band edges over many further k-points) on 16 vCPUs (Intel Xeon).", "Together these used 29 vCPU-hours."]}}